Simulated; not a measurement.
{"step": "(Cp)* → CHCHCHCHCH*", "abbreviations": {"Cp": "cyclopentadienyl, C5H5"}, "face": "NiSi(010)", "about": "Part of a network of reactions for the thermal atomic layer deposition of NiSi on itself. The slab was cut from the crystal at rev-vdW-DF2's lattice (a = 5.156, b = 3.364, c = 5.600 Å), and is 6.7 Å thick, with its lowest 40% of atoms held and Ni and Si outermost. In rev-vdW-DF2 its surface energy is 16% above that of the lowest face that was tried, (111), at chemical potentials midway between those of the film's equilibria with its two neighbouring solids. In rev-vdW-DF2's tests of this slab with Cl, CO and an adatom, a finer k-mesh than the energies' moved an energy of adsorption by up to 0.01 eV (0.9%), a wider cell (where the site was the same) by 0.05 eV (3.9%), and more held layers by 0.03 eV (2.3%), where the percentages are of those energies' mean size. Large adsorbates in the wide cell also shift the top atoms sideways, by up to 0.5 Å, which those tests don't cover. ", "method": "Plane-wave PAW DFT in our DFT code. rev-vdW-DF2 made the structures and vibrations, from starts that learned potentials proposed, and r²SCAN+rVV10, optB88-vdW and RPBE are single points on those structures. optB88-vdW is close kin to rev-vdW-DF2, so their agreement shows little, and RPBE has no dispersion, so it binds large fragments too weakly. A star marks what is adsorbed. Each fragment is alone in its cell on a clean face, where a film that grows is crowded and rough. Energies are electronic, with no zero-point energy unless they say so. The slab is Ni40Si40, with its lowest 32 atoms held, in a cell of 1.16 nm² by 22.5 Å, with a dipole correction. Its k-mesh is 2×2 shifted for structures and 3×3 shifted for energies, which are extrapolated from a Gaussian smearing of 0.2 eV. Each energy had a search for lower electronic states. rev-vdW-DF2's also tested for a magnet, and the other methods have spin only where it found one. Wavenumbers are with the slab held still, so by the reduced mass the stretch of a bond to one of its atoms is too low, by up to about half where that atom is much the lighter. Reactants and products are each at their lowest found, and apart, from runs that aren't among those timed here. Atoms count as bonded within 1.22 times the sum of their covalent radii plus 0.1 Å, and hollows of different stacking aren't told apart.", "search": "The learned potential PET-MAD began 18 scans and 40 guesses with the bonds half made, and refined the lowest, which it also tried at 24 other places. Another learned potential climbed from 32 copies of the lowest tops. DFT tried 2 of the lowest paths, and a lower one may exist. Moves between sites and conformers are taken to be faster than the step. One calculator jumped between all these structures, which is the likely cause of any warning on its trajectory's energy.", "known_errors": ["Against 15 barriers of small molecules on Ru, Rh, Ir and NiAl, derived from measurements (three are those of functionals that match molecular beams, one of them RPBE), the mean absolute error was 0.41 eV (46% of the mean size) in rev-vdW-DF2, 0.50 (55%) in r²SCAN+rVV10, 0.35 (39%) in optB88-vdW and 0.16 (18%) in RPBE. On average rev-vdW-DF2 put the 7 from the gas 0.56 eV (77%) too low, the 5 splittings on the surface 0.29 eV (31%) too low and the 3 recombinations 0.28 eV (22%) too high. In rev-vdW-DF2, 29 differences between them of over 0.2 eV (0.87 on average) were 58% off, and 86% had the right sign. So rev-vdW-DF2 missed our pass mark (0.2 eV and 25%, with differences under 50% off and 85% right in sign). RPBE met it. Trends between faces are barely tested. No measured case had a halogen, a precursor or a large ligand, or was on Mo or a silicide.", "A random 162 steps were searched again on PET-MAD alone, about three times as hard and from another seed. In rev-vdW-DF2 its top was over 0.1 eV lower (about 14% of a typical barrier) in 24, and that much higher in 11. Only 10 of the lower ones were converged saddles that lead to the products, and those were at most 0.5 eV lower.", "As a test of the program alone, VASP made r²SCAN+rVV10 single points on the same structures for 1099 steps of smaller fragments without spin. Its barriers differed from our DFT code's by a mean 0.004 eV (0.6% of their mean size), and by at most 0.03."], "outcome": "The top is a saddle that was converged on DFT's forces, with a negative curvature along its mode. DFT relaxations from its two sides gave the structures before and after it. Those could stop at 0.05 eV/Å, so either may be a shelf and no true minimum.", "top_above_the_reactants_eV": {"rev-vdW-DF2": 1.22, "r²SCAN+rVV10": 1.29, "optB88-vdW": 1.26, "RPBE": 1.32, "range": "0.10 eV, 8% of their mean size (0.07 eV without RPBE)"}, "reaction_energy_eV": {"rev-vdW-DF2": 0.39, "r²SCAN+rVV10": 0.46, "optB88-vdW": 0.3, "RPBE": 0.48, "range": "0.18 eV, 44% of their mean size (0.16 eV without RPBE)", "signs": "agree"}, "rates": {"about": "By transition-state theory, at kT/h over the highest in free energy of the top and the two sides, with no tunnelling, diffusion or count of equivalent paths. Where two fragments meet, a constant is per site, and is to be multiplied by both coverages. The adsorbate's atoms vibrate harmonically on a rigid slab, with imaginary modes and those under 50 cm⁻¹ raised to that, which understates the entropy of what is loosely bound.", "°C": [200, 300, 400], "forward": {"rev-vdW-DF2_zero_point_change_to_the_top_eV": -0.07, "rev-vdW-DF2_prefactor_over_the_top_at_300_°C_per_s": "7.7e+12", "log10_rate_constant_per_s": {"rev-vdW-DF2": [0.5, 2.7, 4.3], "r²SCAN+rVV10": [-0.2, 2.1, 3.8], "optB88-vdW": [0.1, 2.4, 4.0], "RPBE": [-0.5, 1.9, 3.6], "range": [1.0, 0.8, 0.7], "range_without_RPBE": [0.7, 0.6, 0.5]}}, "backward": {"rev-vdW-DF2_zero_point_change_to_the_top_eV": -0.04, "rev-vdW-DF2_prefactor_over_the_top_at_300_°C_per_s": "4.9e+12", "log10_rate_constant_per_s": {"rev-vdW-DF2": [4.2, 5.7, 6.7], "r²SCAN+rVV10": [4.2, 5.7, 6.8], "optB88-vdW": [2.8, 4.5, 5.8], "RPBE": [4.1, 5.6, 6.7], "range": [1.4, 1.2, 1.0], "range_without_RPBE": [1.4, 1.2, 1.0]}}}, "in_rev-vdW-DF2": {"apart": {"(Cp)*": "C to 1 Si (×3); C to 1 Ni (×2)", "CHCHCHCHCH*": "C to 2 Si; C to 1 Ni (×3); C to 1 Ni and 1 Si"}, "along_the_path": {"before": {"eV_against_the_top_on_the_structures_mesh": -0.92, "parting_C3–C5_Å": 1.41, "bonded": "C to 1 Ni (×3); C to 1 Si (×2)"}, "top": {"eV_against_the_top_on_the_structures_mesh": 0.0, "parting_C3–C5_Å": 2.1, "bonded": "C to 1 Ni; C to 2 Ni; C to 1 Ni and 1 Si; C to 1 Si (×2)"}, "after": {"eV_against_the_top_on_the_structures_mesh": -0.11, "parting_C3–C5_Å": 2.6, "bonded": "C to 2 Ni; C to 1 Ni and 1 Si; C to 1 Si (×2)"}}, "at_the_top": {"bonds_to_the_slab_Å": {"C1–Ni(s)": [2.24], "C3–Ni(s)": [1.91, 2.17], "C5–Si(s)": [1.95], "C5–Ni(s)": [2.08], "C7–Si(s)": [1.94], "C9–Si(s)": [1.94]}, "own_bonds_Å": {"C1–C3": 1.39, "C5–C7": 1.53, "C1–C9": 1.5, "C7–C9": 1.57}, "bader_charge_e": -1.98, "bader_charges_e": {"C1": -0.1, "C3": -0.24, "C5": -0.69, "C7": -0.57, "C9": -0.58}, "work_function_eV": {"clean": 5.01, "with_it": 4.27}, "d_band_centre_of_the_bonded_atoms_when_clean_eV": -1.77, "largest_move_of_a_slab_atom_Å": 0.39, "wavenumbers_cm-1": "254i 206 229 310 343 428 483 557 581 623 702 756 826 879 910 936 964 1005 1051 1083 1129 1202 1206 1242 1378 2924 2971 2975 3012 3048", "structure_Å": "C1 0.00 0.00 2.03; H2 0.37 0.65 2.83; C3 0.68 -1.17 1.71; H4 1.51 -1.50 2.35; C5 -0.97 -2.45 1.48; H6 -0.72 -2.90 2.45; C7 -2.04 -1.37 1.53; H8 -2.68 -1.54 2.41; C9 -1.45 0.09 1.64; H10 -2.04 0.70 2.34; Ni(s) 1.16 0.24 0.13; Ni(s) 0.56 -2.19 0.10; Si(s) -1.03 -3.79 0.06; Si(s) -3.18 -1.34 -0.03; Si(s) -1.13 1.09 0.01"}}, "notes_on_the_results": {"doubts": ["CHCHCHCHCH* moves an atom of the slab by 1.09 Å, so it doesn't simply lie on the face as that was cut."]}, "run_times": ["a search for a fragment's poses with the learned potential PET-MAD (90 atoms): 643 s on 16 vCPUs (AMD EPYC).", "a search for a step's saddles with the learned potential PET-MAD (90 atoms): 789 s on 16 vCPUs (Intel Xeon).", "rev-vdW-DF2 search for a saddle and its ends in our DFT code, with the learned potential PET-MAD choosing the steps (90 atoms): 704 s on 16 vCPUs (AMD EPYC).", "rev-vdW-DF2 relaxation of a slab in our DFT code (80 atoms): 40 s on 16 vCPUs (Intel Xeon).", "rev-vdW-DF2 single point on a slab in our DFT code, with a search for lower electronic states, 3 runs (80 to 90 atoms): 25 to 402 s each on 16 vCPUs (AMD EPYC, Intel Xeon).", "r²SCAN+rVV10 single point on a slab in our DFT code, with a search for lower electronic states, 2 runs (80 to 90 atoms): 142 to 243 s each on 16 vCPUs (AMD EPYC, Intel Xeon).", "optB88-vdW single point on a slab in our DFT code, with a search for lower electronic states, 2 runs (80 to 90 atoms): 48 to 57 s each on 16 vCPUs (AMD EPYC, Intel Xeon).", "RPBE single point on a slab in our DFT code, with a search for lower electronic states, 2 runs (80 to 90 atoms): 28 to 63 s each on 16 vCPUs (AMD EPYC).", "searches for saddles and their ends with a learned potential, and not DFT (90 atoms): 21 s on one shared H100.", "rev-vdW-DF2 force constants of an adsorbate by finite differences in our DFT code, 2 runs (90 atoms): 444 to 1,281 s each on 16 vCPUs (AMD EPYC, Intel Xeon)."]}